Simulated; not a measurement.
{"formula": "NiCl2", "space_group": "R-3m", "property": "relaxed structure and ground state", "method": {"name": "r²SCAN-L", "program": "VASP 6.6.1", "in_general": "The crystal is relaxed with density functional theory in VASP, a plane-wave PAW code, using r²SCAN-L, a meta-GGA functional that takes the density's Laplacian in place of the orbitals' kinetic energy, with spin. DFT starts from a learned potential's guess (PET-MAD or PET-OMat) where that lies near the starting structure, and from the starting structure too where the guess goes far. A few collinear magnetic orders are tried wherever a moment survives, and the relaxation keeps the starting symmetry unless such an order lowers it. All this is at 0 K, for perfectly ordered crystals, without zero-point energy, spin–orbit coupling, a Hubbard U or long-range dispersion forces. VASP gives the energies, forces and stresses, and our own optimiser moves the atoms and the cell, with the stress corrected for the finite cutoff. With moments it converges badly in VASP at these settings. In our tests on 16 small magnets a tenth of its runs failed, and only four crystals had a result after four or more hours on 16 CPUs. Four elements that it doesn't take here converged in it to energies that seem too low by over 0.1 eV per atom, and a compound could do the same.", "caveats": ["In our tests this functional took one or more elements, which it isn't run on, to energies that seem too low by over 0.1 eV per atom. A compound could do the same."]}, "caution": "Some of these results are doubtful; see the notes after them.", "values": {"volume_Å3_per_atom": 20.88, "density_g_per_cm3": 3.43, "formation_energy_eV_per_atom": -0.959, "band_gap_eV": 1.79, "least_direct_gap_eV": 2.25, "magnetic_order": "ferromagnetic", "net_spin_moment_μB_per_formula_unit": 2.0, "largest_atomic_spin_moment_μB": 1.56}, "structure": {"cell": {"a": 3.476, "c": 17.957}, "sites": [["Ni", "3a", 0, 0, 0], ["Cl", "6c", 0, 0, 0.2598]], "relaxed_in": "r²SCAN-L", "starting_structure": "a measured one from the Crystallography Open Database", "before_relaxation": {"space_group": "R-3m", "cell": {"a": 3.483, "c": 17.4}, "sites": [["Ni", "3a", 0, 0, 0], ["Cl", "6c", 0, 0, 0.2551]]}}, "measured": ["Measured at an unlisted temperature: a = 3.483 Å and c = 17.400 Å (Ferrari et al., Acta Crystallographica 16, 846, 1963; COD 2310380). The relaxed volume is 2.8% larger. In the measured cell, the relaxed fractional coordinates put every atom within 0.09 Å of its measured place."], "notes_on_the_results": {"notes": ["Relaxed NiCl₂: space group R-3m, 3 atoms in the primitive cell, 20.88 Å³ per atom, 3.43 g/cm³", "Neighbours: Ni has 6 Cl at 2.40 Å [NiCl₆ octahedron]. Cl has 3 Ni at 2.40 Å. The shortest Ni–Ni distance is 3.48 Å.", "The strongest bonds, judged by their lengths, form layers, and the shortest contact between those is Cl–Cl at 3.90 Å.", "Formation energy: −0.959 eV per atom, from ferromagnetic fcc Ni (space group Fm-3m) and Cl₂ molecules.", "Magnetism: undecided, since the lowest states are too close to rank with confidence. One has opposed spins and no net moment, and the results here are for another, which is ferromagnetic, with a net moment of 2.00 μB per formula unit (μ₀M = 0.372 T). The moments within atomic spheres, whose radii are about 0.4 of each atom's shortest bond and so grow with it, are Ni 1.56, Cl 0.18 μB.", "No state is clearly lower than this one, of those found from eight collinear starts. On the structure relaxed from parallel spins, rougher runs with fewer k-points give the states these energies in meV per Ni, by the share of Ni–Ni pairs that are opposed: none at 3.48 Å, none at 6.02 Å and all at 6.25 Å, −5.9; parallel, 0; 1/3 at 3.48 Å, 2/3 at 6.02 Å and 1/6 at 6.25 Å, +1.0; 2/3 at 3.48 Å, 1/3 at 6.02 Å and 1/3 at 6.25 Å, +11.2. With each relaxed and with the full k-points, the best other state lies 0.5 meV per Ni lower. That is within these runs' error, and here parallel spins are shown. The gap depends on the order: in r²SCAN-L and on the same k-points, the other state, with opposed spins and no net moment, has a gap that is 0.07 eV wider. The list leaves out further states, from +11.4 up.", "Band gap (r²SCAN-L): 1.79 eV, from the top of the valence bands at the zone-boundary point k = (0, 0, 1.5) in the majority spin to the bottom of the conduction bands at a point near k = (0.24, 0, 1.03) in the other. The least direct gap within one spin is 2.25 eV, at a point near k = (0.22, 0, 1.09). Here k is in the reciprocal axes of the conventional cell."]}, "run_times": {"this_calculation": ["VASP, r²SCAN-L single point, 11 runs (light settings): from 30 s (3 atoms, 64 k-points) to 5.8 min (12 atoms, 32 k-points, spin-polarised) on 4 vCPUs (AMD EPYC), summing to 24 min.", "VASP, r²SCAN-L single point, 2 runs (spin-polarised): 4.4 min (12 atoms, 64 k-points, light settings) and 29 min (6 atoms, 196 k-points) on 16 vCPUs (AMD EPYC).", "The learned potential PET-OMat, finite-difference Hessian to precondition DFT's relaxation, 4 runs: from 6 s (6 atoms) to 16 s (3 atoms) on 4 vCPUs, summing to 40 s.", "VASP, r²SCAN-L relaxation (3 atoms, 81 k-points, spin-polarised, 5 steps): 8.5 min on 4 vCPUs (AMD EPYC).", "VASP, r²SCAN-L relaxation, 4 runs (spin-polarised): from 11 min (3 atoms, 392 k-points, 3 steps) to 63 min (6 atoms, 196 k-points, 7 steps) on 16 vCPUs, summing to 2.0 h.", "VASP, r²SCAN-L single point with band energies (3 atoms, 392 k-points, bands at 126 k-points, spin-polarised): 5.3 min on 16 vCPUs (AMD EPYC).", "Together these used 45 vCPU-hours."]}}